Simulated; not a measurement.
{"formula": "Hf3Cu4Sn2", "space_group": "P-62m", "property": "orbital make-up of the electronic states", "method": {"name": "r²SCAN, with Löwdin's projections of the states", "program": "our DFT code", "known_error": "In our tests on 61 crystals, our DFT code and VASP agreed within 0.05 eV on a centre and 1 point on a share nine times in ten, but another choice of orbitals often changes a share by 10 to 60% of itself, and typically moves a centre by 0.1 eV, or by 0.3 for an early metal's d and 0.7 for a metal's p."}, "notes": ["Our DFT code projects the states on free atoms' orbitals, made orthogonal by Löwdin's method, and our own script averages over energy, so counts and shares are approximate.", "A shell's centre is the mean energy of the middle 80% of its filled states, over all its element's atoms, and its marks are the means around their 10% and 90% points. Its count includes its share of the bonds, so a formally empty shell has one too.", "Energies are from the Fermi level, and states are counted down to −12 eV, or −17 for Hf 5d, Sn 5s and Sn 5p. A shell may have gaps between its marks, so its centre is a mean and needn't be a level. Weight in a distant band can pull a mark far out, and the centre too.", "Densities of states are of both spins, and are converged to about 5%, except beside narrow peaks and in dips. Those at the Fermi level are averaged over about 0.1 eV, so beside a steep edge they take in its tail.", "The rest of the states lies in shells that aren't named, such as most elements' outer s, or in no orbital, as between the atoms. Most metals' empty p shells aren't projected on, so their neighbours' counts and shares take in part of that weight.", "These states are calculated without spin–orbit coupling, which would split Hf 5d and Sn 5p."], "values": {"filled_shells": {"Hf 5d": {"electrons_per_atom": 3.2, "centre_eV": -2.46, "lower_mark_eV": -6.1, "upper_mark_eV": -0.5}, "Cu 3d": {"electrons_per_atom": 9.7, "centre_eV": -3.41, "lower_mark_eV": -4.5, "upper_mark_eV": -2.3}, "Sn 5s": {"electrons_per_atom": 1.3, "centre_eV": -8.61, "lower_mark_eV": -10.2, "upper_mark_eV": -4.3}, "Sn 5p": {"electrons_per_atom": 3.2, "centre_eV": -3.48, "lower_mark_eV": -6.2, "upper_mark_eV": -1.2}}, "states_at_the_fermi_level_per_eV_per_atom": 0.35, "mean_states_per_eV_per_atom_in_ranges_from_the_fermi_level": {"−1.5 to 0 eV": 0.51, "−0.3 to 0 eV": 0.33, "0 to 0.3 eV": 0.33, "0 to 1.5 eV": 0.55}, "shares_at_the_fermi_level_percent": {"Hf 5d": 68, "Cu 3d": 13, "Sn 5p": 7, "Sn 5s": 1, "the rest": 11}, "states_at_the_fermi_level_per_eV_per_atom_of_its_element": {"Hf 5d": 0.71, "Cu 3d": 0.098, "Sn 5s": 0.01, "Sn 5p": 0.11}}, "structure": {"cell": {"a": 6.53, "c": 4.202}, "sites": [["Hf", "3f", 0.3963, 0, 0], ["Cu", "1a", 0, 0, 0], ["Cu", "3g", 0.7755, 0, 0.5], ["Sn", "2d", "1/3", "2/3", 0.5]], "relaxed_in": "r²SCAN", "starting_structure": "a calculated one from the Alexandria database"}, "ground_state": {"method": "r²SCAN", "program": "our DFT code", "energy_above_hull_meV_per_atom": 62, "magnetic_order": "none"}, "notes_on_the_results": {"notes": ["Within 1.5 eV of the Fermi level the density of states, per eV and atom and averaged over about 0.1 eV, is highest (1.07) at +1.00 eV. It stays above half of that from +0.63 to +1.18 eV. Within 1.5 eV of the Fermi level it is lowest (0.25) at +0.30 eV."]}, "run_times": {"this_property": ["Our DFT code, r²SCAN single point with density of states (9 atoms, 441 k-points, 2,304-point k-mesh for the density of states): 53 s on 16 vCPUs (Intel Xeon)."]}}